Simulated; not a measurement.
{"series": "H on the dangling bonds in a stack of amorphous HfO₂ on monolayer WSe₂", "what_changes": "the site", "about": "These values are gathered from the members' own records, and the series may have further members that aren't given here. A pair of members is compared in the methods that have both. The methods disagree on it if two put it in opposite orders, each by more than any stated margin, and it's otherwise too close to tell if one is within that margin. Signs are counted likewise. A percentage is null where the mean size is within the margin. Agreement between methods doesn't show that they're right.", "quantities": [{"quantity": "the binding energy against the free atoms or radicals, in eV, with the Fermi level at mid-gap in monolayer WSe₂", "methods_and_checks": ["Plane-wave PAW DFT, with waves that fade out about a cutoff of 510 eV and end at 561, the one k-point (¼, ¼, ¼) and 0.01 eV of Gaussian smearing. The meta-GGA r²SCAN and the screened hybrid HSE06 each relaxed all the atoms, at a fixed lattice. In this stack r²SCAN has rVV10 and HSE06 has D3(BJ), and the others have no dispersion. In the model that corrects for periodic images, the sheet has its bulk crystal's permittivities over one layer's spacing, and a further 0.6 Å of vacuum, with smoothed edges, parts it from the insulator on each side. That width was fitted to the far atoms' potentials in 58 charged states of such stacks with glasses, and in five with h-BN. The learned potential PET-MAD proposed the forms. Each defect is in its lowest held charge, and a group such as OH is whole unless a note says otherwise. A layer's band edges are calculated apart, in the same functional on a k-mesh, and lined up by the potential at its inner atoms. They are the bulk material's, and lack a thin layer's confinement, though a monolayer's are those of the lone sheet. A crystal's have r²SCAN's shift from spin–orbit coupling, which nothing else has, and a glass's lie in the tails of its bands. Against 10 measured activation energies of H₂'s reaction with dangling bonds and of the H's loss, with zero-point terms, HSE06 was 0.35 eV off on average (16% of their size). That missed our marks, but beat predicting no change between like cases. The others' mean misses were: HISS 0.36 eV (17%), r²SCAN 0.39 eV (18%). At the Si and Ge of a channel, its barriers counted from H₂ in the gas were on average 0.33 eV too low (21%), and its energies to free an H atom 0.48 eV too high (18%). Some of the measured barriers count from H₂ dissolved in the oxide, which could move that first error by 0.1 eV (6%) either way. Those are all in Si, SiGe, SiC or SiO₂, and no other material's, passivant's or step's energy was checked. r²SCAN's anharmonic X–H stretches were on average 2.6% from 12 measured ones, some of them on free surfaces. That failed our check, as it did no better between like cases than predicting no change. Against 10 measured levels of dangling bonds at Si and SiC under SiO₂, HSE06 was 0.58 eV off on average (28% of the gap). That failed our check, as it did no better between like cases than predicting no change. On Si its +1/0 levels were on average 0.31 eV too low (28%), and its 0/−1 levels 0.13 eV too high (12%). On SiC those of a C adatom over a second-layer C, which may not be the measured centre, were 2.01 eV too high (62%). Against 46 measured levels of main-group defects in bulk crystals, placed in the middle of such stacks' channels, HSE06 gave a value for 43, and was 0.13 eV off on average (7% of the gap). That missed our marks, but beat predicting no change between like cases. Against 24 measured levels of transition metals placed likewise, HSE06 was 0.18 eV off on average (13% of the gap). That passed our check. Against 9 measured levels in insulators, which are less surely assigned, HSE06 gave a value for 7, and was 0.54 eV off on average (8% of the insulator's calculated gap), mostly too low. That missed our marks, but beat predicting no change between like cases. Against 36 measured valence offsets at insulators, HSE06 was 0.73 eV off on average (36% of their size), mostly too low. That missed our marks, but beat predicting no change between like cases. HSE06's isotropic hyperfine couplings were a median of 22% from 9 measured ones. That missed our marks, but beat predicting no change between like cases."], "members": [{"member": "a dangling bond on O, backed by one Hf, at H205, 1.3 Å into the amorphous HfO₂ from interface 1, monolayer WSe₂ under amorphous HfO₂", "note": "At mid-gap HSE06 has the charge −1 when bare, and 0 with the passivant. Bare: In charge 0 the atoms ended in different forms in HSE06 and r²SCAN, so part of their difference is one of structure. Bare: In HSE06's charge +1 the whole sheet has slid along the film, as only so small a cell allows. That is in its energy. ", "HSE06": 4.5, "HISS": 4.64, "r²SCAN": 4.35}, {"member": "a dangling bond on O, backed by two Hf, at H203, 1.6 Å into the amorphous HfO₂ from interface 1, monolayer WSe₂ under amorphous HfO₂", "note": "At mid-gap HSE06 has the charge −1 when bare, and 0 with the passivant.", "HSE06": 3.39, "HISS": 3.42, "r²SCAN": 3.26}, {"member": "a dangling bond on O, backed by two Hf, at H204, 1.5 Å into the amorphous HfO₂ from interface 1, monolayer WSe₂ under amorphous HfO₂", "note": "At mid-gap HSE06 has the charge −1 when bare, and 0 with the passivant.", "HSE06": 3.11, "HISS": 3.14, "r²SCAN": 2.96}, {"member": "a dangling bond on O, backed by two Hf, at H206, 1.1 Å into the amorphous HfO₂ from interface 1, monolayer WSe₂ under amorphous HfO₂", "note": "At mid-gap HSE06 has the charge −1 when bare, and 0 with the passivant.", "HSE06": 3.08, "HISS": 3.12, "r²SCAN": 2.94}, {"member": "a dangling bond on O, backed by two Hf, at H207, 1.4 Å into the amorphous HfO₂ from interface 2, monolayer WSe₂ over amorphous HfO₂", "note": "At mid-gap HSE06 has the charge −1 when bare, and 0 with the passivant.", "HSE06": 3.37, "HISS": 3.39, "r²SCAN": 3.24}, {"member": "a dangling bond on O, backed by two Hf, at H208, 1.0 Å into the amorphous HfO₂ from interface 2, monolayer WSe₂ over amorphous HfO₂", "note": "At mid-gap HSE06 has the charge −1 when bare, and 0 with the passivant.", "HSE06": 3.18, "HISS": 3.21, "r²SCAN": 3.04}, {"member": "a dangling bond on O, backed by two Hf, at H209, 1.2 Å into the amorphous HfO₂ from interface 2, monolayer WSe₂ over amorphous HfO₂", "note": "At mid-gap HSE06 has the charge −1 when bare, and 0 with the passivant.", "HSE06": 3.72, "HISS": 3.79, "r²SCAN": 3.54}, {"member": "a dangling bond on O, backed by two Hf, at H210, 1.4 Å into the amorphous HfO₂ from interface 2, monolayer WSe₂ over amorphous HfO₂", "note": "At mid-gap HSE06 has the charge −1 when bare, and 0 with the passivant.", "HSE06": 2.92, "HISS": 2.92, "r²SCAN": 2.83}], "agreement": {"margin": 0.05, "all methods": {"on_each_member's_sign": {"agree": 8, "disagree": 0}, "on_each_pair's_order": {"agree": 26, "disagree": 0, "too_close_to_tell": 2}}, "HISS against HSE06": {"on_each_member's_sign": {"agree": 8, "disagree": 0}, "on_each_pair's_order": {"agree": 26, "disagree": 0, "too_close_to_tell": 2}, "mean_difference": 0.045, "mean_absolute_difference_as_percent_of_the_mean_size": 1.3, "mean_absolute_difference_in_changes_between_members_as_percent_of_their_mean_size": 8.2}, "r²SCAN against HSE06": {"on_each_member's_sign": {"agree": 8, "disagree": 0}, "on_each_pair's_order": {"agree": 26, "disagree": 0, "too_close_to_tell": 2}, "mean_difference": -0.139, "mean_absolute_difference_as_percent_of_the_mean_size": 4.1, "mean_absolute_difference_in_changes_between_members_as_percent_of_their_mean_size": 5.2}}}, {"quantity": "the energy that passivation takes up, in eV, with atoms exchanged with their elements and the Fermi level at mid-gap in monolayer WSe₂", "methods_and_checks": ["Plane-wave PAW DFT, with waves that fade out about a cutoff of 510 eV and end at 561, the one k-point (¼, ¼, ¼) and 0.01 eV of Gaussian smearing. The meta-GGA r²SCAN and the screened hybrid HSE06 each relaxed all the atoms, at a fixed lattice. In this stack r²SCAN has rVV10 and HSE06 has D3(BJ), and the others have no dispersion. In the model that corrects for periodic images, the sheet has its bulk crystal's permittivities over one layer's spacing, and a further 0.6 Å of vacuum, with smoothed edges, parts it from the insulator on each side. That width was fitted to the far atoms' potentials in 58 charged states of such stacks with glasses, and in five with h-BN. The learned potential PET-MAD proposed the forms. Each defect is in its lowest held charge, and a group such as OH is whole unless a note says otherwise. A layer's band edges are calculated apart, in the same functional on a k-mesh, and lined up by the potential at its inner atoms. They are the bulk material's, and lack a thin layer's confinement, though a monolayer's are those of the lone sheet. A crystal's have r²SCAN's shift from spin–orbit coupling, which nothing else has, and a glass's lie in the tails of its bands. Against 10 measured activation energies of H₂'s reaction with dangling bonds and of the H's loss, with zero-point terms, HSE06 was 0.35 eV off on average (16% of their size). That missed our marks, but beat predicting no change between like cases. The others' mean misses were: HISS 0.36 eV (17%), r²SCAN 0.39 eV (18%). At the Si and Ge of a channel, its barriers counted from H₂ in the gas were on average 0.33 eV too low (21%), and its energies to free an H atom 0.48 eV too high (18%). Some of the measured barriers count from H₂ dissolved in the oxide, which could move that first error by 0.1 eV (6%) either way. Those are all in Si, SiGe, SiC or SiO₂, and no other material's, passivant's or step's energy was checked. r²SCAN's anharmonic X–H stretches were on average 2.6% from 12 measured ones, some of them on free surfaces. That failed our check, as it did no better between like cases than predicting no change. Against 10 measured levels of dangling bonds at Si and SiC under SiO₂, HSE06 was 0.58 eV off on average (28% of the gap). That failed our check, as it did no better between like cases than predicting no change. On Si its +1/0 levels were on average 0.31 eV too low (28%), and its 0/−1 levels 0.13 eV too high (12%). On SiC those of a C adatom over a second-layer C, which may not be the measured centre, were 2.01 eV too high (62%). Against 46 measured levels of main-group defects in bulk crystals, placed in the middle of such stacks' channels, HSE06 gave a value for 43, and was 0.13 eV off on average (7% of the gap). That missed our marks, but beat predicting no change between like cases. Against 24 measured levels of transition metals placed likewise, HSE06 was 0.18 eV off on average (13% of the gap). That passed our check. Against 9 measured levels in insulators, which are less surely assigned, HSE06 gave a value for 7, and was 0.54 eV off on average (8% of the insulator's calculated gap), mostly too low. That missed our marks, but beat predicting no change between like cases. Against 36 measured valence offsets at insulators, HSE06 was 0.73 eV off on average (36% of their size), mostly too low. That missed our marks, but beat predicting no change between like cases. HSE06's isotropic hyperfine couplings were a median of 22% from 9 measured ones. That missed our marks, but beat predicting no change between like cases."], "members": [{"member": "a dangling bond on O, backed by one Hf, at H205, 1.3 Å into the amorphous HfO₂ from interface 1, monolayer WSe₂ under amorphous HfO₂", "note": "At mid-gap HSE06 has the charge −1 when bare, and 0 with the passivant. Bare: In charge 0 the atoms ended in different forms in HSE06 and r²SCAN, so part of their difference is one of structure. Bare: In HSE06's charge +1 the whole sheet has slid along the film, as only so small a cell allows. That is in its energy. ", "HSE06": -2.23, "HISS": -2.38, "r²SCAN": -2.02}, {"member": "a dangling bond on O, backed by two Hf, at H203, 1.6 Å into the amorphous HfO₂ from interface 1, monolayer WSe₂ under amorphous HfO₂", "note": "At mid-gap HSE06 has the charge −1 when bare, and 0 with the passivant.", "HSE06": -1.12, "HISS": -1.16, "r²SCAN": -0.92}, {"member": "a dangling bond on O, backed by two Hf, at H204, 1.5 Å into the amorphous HfO₂ from interface 1, monolayer WSe₂ under amorphous HfO₂", "note": "At mid-gap HSE06 has the charge −1 when bare, and 0 with the passivant.", "HSE06": -0.85, "HISS": -0.88, "r²SCAN": -0.63}, {"member": "a dangling bond on O, backed by two Hf, at H206, 1.1 Å into the amorphous HfO₂ from interface 1, monolayer WSe₂ under amorphous HfO₂", "note": "At mid-gap HSE06 has the charge −1 when bare, and 0 with the passivant.", "HSE06": -0.81, "HISS": -0.86, "r²SCAN": -0.61}, {"member": "a dangling bond on O, backed by two Hf, at H207, 1.4 Å into the amorphous HfO₂ from interface 2, monolayer WSe₂ over amorphous HfO₂", "note": "At mid-gap HSE06 has the charge −1 when bare, and 0 with the passivant.", "HSE06": -1.1, "HISS": -1.13, "r²SCAN": -0.91}, {"member": "a dangling bond on O, backed by two Hf, at H208, 1.0 Å into the amorphous HfO₂ from interface 2, monolayer WSe₂ over amorphous HfO₂", "note": "At mid-gap HSE06 has the charge −1 when bare, and 0 with the passivant.", "HSE06": -0.91, "HISS": -0.95, "r²SCAN": -0.7}, {"member": "a dangling bond on O, backed by two Hf, at H209, 1.2 Å into the amorphous HfO₂ from interface 2, monolayer WSe₂ over amorphous HfO₂", "note": "At mid-gap HSE06 has the charge −1 when bare, and 0 with the passivant.", "HSE06": -1.46, "HISS": -1.53, "r²SCAN": -1.21}, {"member": "a dangling bond on O, backed by two Hf, at H210, 1.4 Å into the amorphous HfO₂ from interface 2, monolayer WSe₂ over amorphous HfO₂", "note": "At mid-gap HSE06 has the charge −1 when bare, and 0 with the passivant.", "HSE06": -0.65, "HISS": -0.66, "r²SCAN": -0.5}], "agreement": {"margin": 0.05, "all methods": {"on_each_member's_sign": {"agree": 8, "disagree": 0}, "on_each_pair's_order": {"agree": 26, "disagree": 0, "too_close_to_tell": 2}}, "HISS against HSE06": {"on_each_member's_sign": {"agree": 8, "disagree": 0}, "on_each_pair's_order": {"agree": 26, "disagree": 0, "too_close_to_tell": 2}, "mean_difference": -0.0525, "mean_absolute_difference_as_percent_of_the_mean_size": 4.6, "mean_absolute_difference_in_changes_between_members_as_percent_of_their_mean_size": 8.1}, "r²SCAN against HSE06": {"on_each_member's_sign": {"agree": 8, "disagree": 0}, "on_each_pair's_order": {"agree": 26, "disagree": 0, "too_close_to_tell": 2}, "mean_difference": 0.204, "mean_absolute_difference_as_percent_of_the_mean_size": 17.9, "mean_absolute_difference_in_changes_between_members_as_percent_of_their_mean_size": 5.8}}}]}